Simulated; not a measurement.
{"formula": "Na2AuAs", "space_group": "Cmcm", "property": "spin–orbit splittings at the band edges", "method": {"name": "r²SCAN with spin–orbit coupling", "program": "dft", "known_error": "In our tests on 11 semiconductors with no atom heavier than tellurium, r²SCAN's split-off energies were typically 5% under the measured ones (in Carrier and Wei, arXiv:cond-mat/0403409), while its gaps are usually too narrow, and its spin splittings have had only one test against measurement (Sakano et al., arXiv:1205.3005)."}, "notes": ["The bands, and so the gap, were made self-consistent with spin–orbit coupling, with no atom moved.", "The crystal has an inversion, which with time reversal keeps every level twofold, so no band's spins are split.", "Coordinates of k are in the reciprocal axes of the conventional cell.", "The remaining notes are on the crystal's structure and ground state.", "With spin–orbit coupling a gap in r²SCAN is usually too narrow, so it needn't be nearer the real one than the gap without."], "values": {"r²SCAN_gap_without_the_coupling_eV": 0.58, "r²SCAN_gap_with_the_coupling_eV": 0.44, "valence_top_at": "near k = (0, 0.56, 0)", "conduction_bottom_at": "Γ", "valence_spin_splitting_meV": 0, "valence_spin_splitting_coefficient_α_eV_Å": 0, "conduction_spin_splitting_meV": 0, "conduction_spin_splitting_coefficient_α_eV_Å": 0}, "structure": {"cell": {"a": 8.792, "b": 7.092, "c": 5.755}, "sites": [["Na", "8g", 0.1792, 0.3464, 0.25], ["Au", "4a", 0, 0, 0], ["As", "4c", 0, 0.71, 0.25]], "relaxed_in": "r²SCAN", "starting_structure": "a calculated one from the Materials Project"}, "ground_state": {"method": "r²SCAN", "program": "dft", "energy_above_hull_meV_per_atom": 0, "magnetic_order": "none"}, "notes_on_the_results": {"notes": ["Without the coupling, neither edge is a threefold level that lies clear of the other bands, so no split-off energy is given.", "The remaining notes are on the crystal's structure and ground state.", "At its size, the gap in r²SCAN is typically 20 to 40% too narrow, by our tests, and can be under half the real one."]}, "run_times": {"this_property": ["r²SCAN+SOC single point with band energies (8 atoms, 105 k-points, with a search for the band edges over many further k-points): 12 s on 16 vCPUs (AMD EPYC)."]}}